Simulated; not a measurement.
{"formula": "CdSiAs2", "space_group": "I-42d", "property": "relaxed structure and ground state", "method": {"name": "r²SCAN0", "program": "dft", "in_general": "The crystal is relaxed with density functional theory in a plane-wave PAW code, using r²SCAN0, a hybrid of r²SCAN with a quarter of exact exchange, with spin. DFT starts from a learned potential's guess (PET-MAD or PET-OMat) where that lies near the starting structure, and from the starting structure too where the guess goes far. A few collinear magnetic orders are tried wherever a moment survives, and the relaxation keeps the starting symmetry unless such an order lowers it. All this is at 0 K, for perfectly ordered crystals, without zero-point energy, spin–orbit coupling, a Hubbard U or long-range dispersion forces. Here r²SCAN relaxes each crystal first and searches its magnetic orders. r²SCAN0 then relaxes it again on a coarser k-mesh, and its energy is corrected to the usual mesh by the change that r²SCAN shows between the two. In HSE06, where we tested it, that leaves an error of about 2 meV per atom in an insulator, and up to 20 in a metal. Where both functionals give a crystal no moments and a gap of over 0.15 eV, and r²SCAN shows that the coarser mesh displaces its structure, that is corrected in the same way."}, "structure": {"cell": {"a": 5.886, "c": 10.889}, "sites": [["Cd", "4a", 0, 0, 0], ["Si", "4b", 0, 0, 0.5], ["As", "8d", 0.2913, 0.25, 0.125]], "relaxed_in": "r²SCAN0", "starting_structure": "a calculated one from the Materials Project", "before_relaxation": {"space_group": "I-42d", "cell": {"a": 5.915, "c": 10.983}, "sites": [["Cd", "4a", 0, 0, 0], ["Si", "4b", 0, 0, 0.5], ["As", "8d", 0.2907, 0.25, 0.125]]}}, "values": {"volume_Å3_per_atom": 23.58, "density_g_per_cm3": 5.11, "formation_energy_eV_per_atom": -0.248, "band_gap_eV": 2.44, "least_direct_gap_eV": 2.44, "magnetic_order": "none"}, "notes_on_the_results": {"notes": ["Relaxed CdSiAs₂: space group I-42d, 8 atoms in the primitive cell, 23.58 Å³ per atom, 5.11 g/cm³", "Neighbours: Cd has 4 As at 2.64 Å [CdAs₄ tetrahedron, angles 105 to 118°]. Si has 4 As at 2.35 Å [SiAs₄ tetrahedron]. As has 2 Si at 2.35 Å (117° apart) and 2 Cd at 2.64 Å.", "Formation energy: −0.248 eV per atom, from hcp Cd (space group P6_3/mmc), Si (space group Fd-3m) and grey As (space group R-3m).", "Magnetism: no moments.", "r²SCAN had relaxed the crystal to 23.93 Å³ per atom.", "Band gap (r²SCAN0): 2.44 eV, direct, at Γ. On this structure r²SCAN's gap is 1.22 eV, and direct."]}, "run_times": {"this_calculation": ["r²SCAN single point, 4 runs (8 atoms): from 6 s (32 k-points) to 28 s (75 k-points, spin-polarised) on 4 vCPUs, summing to 65 s.", "r²SCAN relaxation (8 atoms, 75 k-points, 4 steps): 22 s on 4 vCPUs (AMD EPYC).", "r²SCAN0 relaxation (8 atoms, 32 k-points, 4 steps): 1.8 min on 16 vCPUs (AMD EPYC).", "r²SCAN single point with band energies, 2 runs (8 atoms, 75 k-points): 13 s (bands at 11 k-points) and 20 s (bands at 38 k-points) on 4 vCPUs (Intel Xeon).", "r²SCAN0 single point with band energies (8 atoms, 75 k-points, bands at 3 k-points): 39 s on 16 vCPUs (AMD EPYC).", "Together these used 48 vCPU-minutes."]}}